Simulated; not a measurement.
{"formula": "PdTeO3", "space_group": "P2_1/m", "property": "relaxed structure and formation energy", "method": {"name": "r²SCAN+rVV10", "program": "dft", "known_error": "On layered crystals in our tests, it missed measured formation enthalpies by 0.08 eV per atom and volumes by 1.9% on average. Its competing phases and elements may have used one too. Put on one zero, their energies agreed within 0.13 meV per atom in nine of ten, but about one magnetic run in fifty ended in another state."}, "notes": ["A learned potential took the relaxation's first steps, and DFT finished it. No distortion of lower symmetry was looked for, except any that an order of spins or orbitals brings, so the crystal may be unstable against one.", "The values with spin–orbit coupling rest on a further run, with no atom moved. All the others leave it out.", "The hull is built from a list of measured and predicted phases of these elements, in the same method. Most of those were relaxed by a learned potential and then loosely by DFT, which in a few left the potential's cell as it was.", "In our tests the cohesive energies of 22 transition metals missed by 0.4 eV per atom on average, and a compound carries its elements' errors in proportion.", "A label such as O1 counts that element's sites, in the structure's order."], "caution": "Some of these results are doubtful; see the notes after them.", "structure": {"cell": {"a": 3.885, "b": 6.245, "c": 6.396, "beta": 102.86}, "sites": [["Pd", "2a", 0, 0, 0], ["Te", "2e", 0.3561, 0.25, 0.6421], ["O", "2e", 0.2891, 0.25, 0.937], ["O", "4f", 0.3132, 0.5241, 0.2965]], "relaxed_in": "r²SCAN+rVV10", "before_relaxation": {"source": "a calculated one from the Alexandria database", "space_group": "P2_1/m", "cell": {"a": 3.983, "b": 6.526, "c": 6.319, "beta": 99.92}, "sites": [["Pd", "2a", 0, 0, 0], ["Te", "2e", 0.3844, 0.25, 0.6454], ["O", "2e", 0.2833, 0.25, 0.9437], ["O", "4f", 0.2932, 0.5308, 0.2982]]}}, "values": {"formation_energy_eV_per_atom": -0.847, "energy_above_hull_meV_per_atom": 70, "cohesive_energy_eV_per_atom": 3.95, "band_gap_eV": 0.77, "gap_is_direct": false, "least_direct_gap_eV": 1.11, "density_g_per_cm3": 6.19, "volume_Å3_per_atom": 15.13, "magnetic_order": "none", "formation_energy_with_spin_orbit_eV_per_atom": -0.838, "band_gap_with_spin_orbit_eV": 0.74, "least_direct_gap_with_spin_orbit_eV": 1.08, "dimensions_of_bonding": 2, "is_polar": false, "nearest_neighbours_Å": {"Te–O": 1.89, "Pd–O": 2.02}, "neighbours": {"Pd": "4 O at 2.02 Å [PdO₄ square]", "Te": "3 O (2 at 1.89 and 1 at 1.96 Å) [TeO₃ trigonal pyramid]", "O1": "1 Te at 1.96 Å and 2 Pd at 2.02 Å", "O2": "1 Te at 1.89 Å and 1 Pd at 2.02 Å (Te–O–Pd 119°)"}, "shortest_distances_of_other_pairs_Å": {"Pd–Pd": 3.12}, "lowest_mixture_of_other_formulas": [{"formula": "TeO2", "space_group": "P4_32_12", "share_of_atoms": 0.6, "formation_energy_eV_per_atom": -1.121, "structure_is_from": "the Materials Project"}, {"formula": "PdO", "space_group": "P4_2/mmc", "share_of_atoms": 0.4, "formation_energy_eV_per_atom": -0.611, "structure_is_from": "the Materials Project"}], "energy_above_that_mixture_meV_per_atom": 70}, "notes_on_the_results": {"notes": ["Through its 4 O, Pd shares corners with 2 Pd (Pd–O–Pd 102°) and 4 Te. Through its 3 O, Te shares corners with 4 Pd.", "The strongest bonds, judged by their lengths, form layers, and the shortest contact between those is O–O at 2.70 Å.", "The formation energy is relative to fcc Pd (ferromagnetic in r²SCAN+rVV10, unlike the real metal; the moments lower that metal by about 10 meV per Pd atom), trigonal Te and O₂ molecules.", "Learned potentials relaxed some other structures of this formula and put them higher, and DFT didn't calculate them, so one may still be lower.", "No moments survive from a start with parallel spins.", "The band gap is indirect, from the zone-boundary point k = (0.5, 0, 0) to Γ. The least direct gap lies at Γ. Here k is in the reciprocal axes of the conventional cell.", "In our tests on compounds of Rh, Ir, Pd, Pt or Au with oxygen or a halogen, so narrow a gap in r²SCAN+rVV10 was typically 45 to 65% narrower than HSE06's, which may itself be too wide."]}, "run_times": {"relaxation_and_ground_state": ["The learned potential PET-MAD, first guess at the structure, which DFT may not use (10 atoms): 14 s on 4 vCPUs (AMD EPYC).", "r²SCAN+rVV10 single point, 2 runs (10 atoms): 10 s (72 k-points) and 12 s (60 k-points, spin-polarised) on 4 vCPUs (AMD EPYC).", "r²SCAN+rVV10 single point (10 atoms, 320 k-points): 9 s on 16 vCPUs (AMD EPYC).", "r²SCAN+rVV10 relaxation, 2 runs (10 atoms): 9 s (240 k-points, 2 steps) and 15 s (144 k-points, 11 steps) on 16 vCPUs (AMD EPYC).", "r²SCAN+rVV10 single point with band energies (10 atoms, 144 k-points, bands at 270 k-points): 13 s on 16 vCPUs (AMD EPYC).", "r²SCAN+rVV10 single point with band energies, 2 runs (10 atoms, 144 k-points): 13 s (bands at 11 k-points) and 18 s (bands at 21 k-points) on 4 vCPUs (AMD EPYC).", "r²SCAN+rVV10+SOC single point with band energies (10 atoms, 72 k-points, bands at 14 k-points): 13 s on 16 vCPUs (AMD EPYC).", "Together these used 20 vCPU-minutes."]}}